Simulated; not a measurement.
{"formula": "TiV4Mo3", "space_group": "P4/mmm", "property": "relaxed structure and formation energy", "method": {"name": "r²SCAN", "program": "dft", "known_error": "On magnetic metals in our tests, it missed measured formation enthalpies by 0.08 eV per atom and volumes by 2% on average. Its competing phases and elements may have used any of our builds. Put on one zero, their energies agreed within 0.13 meV per atom in nine of ten, but about one magnetic run in fifty ended in another state."}, "notes": ["A learned potential took the relaxation's first steps, and DFT finished it. No distortion of lower symmetry was looked for, except any that an order of spins or orbitals brings, so the crystal may be unstable against one.", "The hull is built from a list of measured and predicted phases of these elements, in the same method. Most of those were relaxed by a learned potential and then loosely by DFT, which in a few left the potential's cell as it was.", "In our tests the cohesive energies of 22 transition metals missed by 0.4 eV per atom on average, and a compound carries its elements' errors in proportion.", "The states at the Fermi level are averaged over about 0.1 eV.", "A label such as Mo1 counts that element's sites, in the structure's order.", "The formation energy is relative to ω-Ti (lower in r²SCAN than its usual form), bcc V and bcc Mo.", "Our list of phases has no other structure of this formula, so none was compared."], "caution": "Some of these results are doubtful; see the notes after them.", "values": {"formation_energy_eV_per_atom": -0.075, "energy_above_hull_meV_per_atom": 36, "cohesive_energy_eV_per_atom": 5.11, "band_gap_eV": 0.0, "states_at_fermi_level_per_eV_per_atom": 0.96, "unenhanced_sommerfeld_coefficient_mJ_per_K2_per_mol_of_atoms": 2.25, "density_g_per_cm3": 7.71, "volume_Å3_per_atom": 14.53, "magnetic_order": "ferromagnetic", "kind_of_order_is_decided_in_this_method": true, "net_moment_μB_per_formula_unit": 2.17, "dimensions_of_bonding": 3, "is_polar": false, "nearest_neighbours_Å": {"V–Mo": 2.64, "Ti–V": 2.69}, "neighbours": {"Ti": "8 V at 2.69 Å and 6 Mo (4 at 3.07 and 2 at 3.08 Å)", "V": "6 Mo (4 at 2.64 and 2 at 2.69 Å), 2 Ti at 2.69 Å and 6 V (1 at 3.00, 4 at 3.07 and 1 at 3.16 Å)", "Mo1": "8 V at 2.64 Å, 4 Mo at 3.07 Å and 2 Ti at 3.08 Å", "Mo2": "8 V at 2.69 Å, 4 Ti at 3.07 Å and 2 Mo at 3.08 Å", "Mo3": "8 V at 2.64 Å and 6 Mo (4 at 3.07 and 2 at 3.08 Å)"}, "lowest_mixture_of_other_formulas": [{"formula": "V3Mo2", "space_group": "R-3m", "share_of_atoms": 0.833, "formation_energy_eV_per_atom": -0.121, "structure_is_by_analogy": true}, {"formula": "Ti2Mo", "space_group": "C2/m", "share_of_atoms": 0.125, "formation_energy_eV_per_atom": -0.087, "structure_is_by_analogy": true}, {"formula": "Ti", "share_of_atoms": 0.042}], "energy_above_that_mixture_meV_per_atom": 36}, "structure": {"cell": {"a": 4.347, "c": 6.152}, "sites": [["Ti", "1a", 0, 0, 0], ["V", "4i", 0, 0.5, 0.2565], ["Mo", "1b", 0, 0, 0.5], ["Mo", "1c", 0.5, 0.5, 0], ["Mo", "1d", 0.5, 0.5, 0.5]], "relaxed_in": "r²SCAN", "before_relaxation": {"source": "a calculated one from the Alexandria database", "space_group": "P4/mmm", "cell": {"a": 4.351, "c": 6.193}, "sites": [["Ti", "1a", 0, 0, 0], ["V", "4i", 0, 0.5, 0.2556], ["Mo", "1b", 0, 0, 0.5], ["Mo", "1c", 0.5, 0.5, 0], ["Mo", "1d", 0.5, 0.5, 0.5]]}}, "notes_on_the_results": {"notes": ["The relaxed crystal is itself among the listed phases, one from Alexandria.", "DFT often gives a metal weak moments that the real one lacks, so this one's may not be real."]}, "run_times": {"relaxation_and_ground_state": ["The learned potential PET-OMat, first guess at the structure, which DFT may not use (8 atoms): 11 s on 4 vCPUs (AMD EPYC).", "r²SCAN single point, 33 runs: from 8 s (8 atoms, 256 k-points, light settings) to 45 s (16 atoms, 128 k-points, spin-polarised, light settings) on 4 vCPUs (AMD EPYC), summing to 12 min.", "r²SCAN single point, 4 runs (16 atoms, 128 k-points, spin-polarised, light settings): 12 to 42 s each on 16 vCPUs (AMD EPYC), summing to 99 s.", "r²SCAN relaxation, 2 runs (8 atoms, spin-polarised): 10 s (360 k-points, 5 steps) and 17 s (720 k-points, 4 steps) on 16 vCPUs (AMD EPYC).", "r²SCAN single point with band energies (8 atoms, 720 k-points, bands at 186 k-points, spin-polarised): 15 s on 16 vCPUs (AMD EPYC).", "Together these used 88 vCPU-minutes."]}}